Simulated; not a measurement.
{"formula": "MnNbO4", "space_group": "I-4m2", "property": "orbital make-up of the electronic states", "method": {"name": "r²SCAN+U (U = 1.7 eV on Mn), with Löwdin's projections of the states", "program": "our DFT code", "known_error": "In our tests on eleven compounds of Cr to Ni, VASP's U, which acts on other orbitals than our DFT code's, gave the d states 1 to 9 points more of the valence edge, in one made the lowest empty state another band's, and moved the d states' centre up by up to 0.4 eV and the anion's p down by up to 0.6 in the five where those were compared, while another choice of orbitals often changes a share by 10 to 60% of itself."}, "notes": ["Our DFT code projects the states on free atoms' orbitals, made orthogonal by Löwdin's method, and our own script averages over energy, so counts and shares are approximate.", "A shell's centre is the mean energy of the middle 80% of its filled states, over all its element's atoms, and its marks are the means around their 10% and 90% points. Its count includes its share of the bonds, so a formally empty shell has one too.", "What a shell has below the lowest energy that is counted, as in the 2s bands of N, O and F, is left out, so its count can be short.", "Energies are from the Fermi level, and states are counted down to −12 eV. A shell may have gaps between its marks, so its centre is a mean and needn't be a level. Weight in a distant band can pull a mark far out, and the centre too.", "The U lowers the filled states of the shell that it acts on and raises the empty ones, so these figures depend on its size.", "Densities of states are of both spins, and are converged to about 5%, except beside narrow peaks and in dips. Those at the Fermi level are averaged over about 0.1 eV, so beside a steep edge they take in its tail.", "The rest of the states lies in shells that aren't named, such as most elements' outer s, or in no orbital, as between the atoms. Most metals' empty p shells aren't projected on, so their neighbours' counts and shares take in part of that weight.", "The remaining notes are on the crystal's structure and ground state.", "r²SCAN+U can choose the wrong magnetic order, or give one to a crystal that really has none."], "caution": "Some of these results are doubtful; see the notes after them.", "structure": {"cell": {"a": 3.822, "c": 10.136}, "sites": [["Mn", "2a", 0, 0, 0], ["Nb", "2c", 0, 0.5, 0.25], ["O", "4e", 0, 0, 0.2155], ["O", "4f", 0, 0.5, 0.049]], "relaxed_in": "r²SCAN+U (U = 1.7 eV on Mn)", "starting_structure": "a calculated one from the Materials Project"}, "values": {"filled_shells": {"Mn 3d": {"electrons_per_atom": 4.9, "centre_eV": -3.61, "lower_mark_eV": -5.7, "upper_mark_eV": -0.9}, "Nb 4d": {"electrons_per_atom": 2.5, "centre_eV": -5.02, "lower_mark_eV": -6.6, "upper_mark_eV": -2.5}, "O 2p": {"electrons_per_atom": 4.9, "centre_eV": -3.5, "lower_mark_eV": -6.0, "upper_mark_eV": -1.5}}, "states_at_the_fermi_level_per_eV_per_atom": 0.026, "mean_states_per_eV_per_atom_in_ranges_from_the_fermi_level": {"−1.5 to 0 eV": 0.32, "−0.3 to 0 eV": 0.28, "0 to 0.3 eV": 0.008, "0 to 1.5 eV": 0.07}, "shares_at_the_fermi_level_percent": {"O 2p": 57, "Mn 3d": 37, "Nb 4d": 2, "the rest": 4}, "states_at_the_fermi_level_per_eV_per_atom_of_its_element": {"Mn 3d": 0.058, "Nb 4d": 0.004, "O 2p": 0.022}}, "ground_state": {"method": "r²SCAN+U", "program": "our DFT code", "energy_above_hull_meV_per_atom": 72, "magnetic_order": "ferromagnetic", "kind_of_order_is_decided_in_this_method": false}, "notes_on_the_results": {"notes": ["Averaged over about 0.1 eV, the curve that gives the ranges' means has 0.170 at its own Fermi level, so the figures at the Fermi level depend much on how the states are smeared and sampled.", "Within 1.5 eV of the Fermi level the density of states, per eV and atom and averaged over about 0.1 eV, is highest (0.84) at the lower end of that range. Within 1.5 eV of the Fermi level it is lowest (0.012) at +0.20 eV.", "The remaining notes are on the crystal's structure and ground state.", "Another structure of this formula, one built by analogy in space group Cmmm, lies 52 meV per atom below the crystal.", "The magnetic order is undecided, since the lowest states are too close to rank with confidence.", "The gap depends on the order: in r²SCAN+U and on the same k-points, another state, with opposed spins and no net moment, has a gap of 0.20 eV.", "The Mn ions lie on a symmetry axis and, by a rough count from the net moment, may have their d level partly filled, and no run started from a Jahn–Teller distortion that alternates from ion to ion. So r²SCAN+U could have missed a gap that needs such a distortion, or an order of the orbitals or charges.", "The electrons with a U may settle in several states, and this is the lowest that a search found in this cell.", "The crystal comes out as a metal with its U, which suits insulators: a U favours moments, and an order of charges or orbitals that would open a gap can be missed.", "r²SCAN+U can leave a compound of trivalent Mn without a gap, and in another magnetic order, where the real one is an insulating antiferromagnet."]}, "run_times": {"this_property": ["Our DFT code, r²SCAN+U single point with density of states (6 atoms, 10×10×10 k-mesh, 18×18×18 k-mesh for the density of states, spin-polarised): 28 s on 16 vCPUs (AMD EPYC)."]}}